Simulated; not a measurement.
{"formula": "Ca(NH3)(H5BN)2", "space_group": "P2_1/c", "property": "electric field gradients and quadrupole couplings", "method": {"name": "r²SCAN+rVV10", "program": "dft", "known_error": "In our tests on 74 crystals, 83 quadrupole couplings of various elements lay typically 10% from the measured ones, and within 25% four times in five, though small ones can be far off."}, "notes": ["The gradients are for atoms at rest. Vzz is the tensor's principal value of largest size. A coupling is the size of eQVzz/h, for the isotope's tabulated quadrupole moment Q (Stone, IAEA, INDC(NDS)-0833, 2021). A site's number counts its element's sites in the structure's order.", "Our tests had no ²H, and no ¹⁴N in a molecule. Where water or a CH₃, NH₃ or NH₄ group turns, a measured coupling is an average, and can be far smaller.", "The remaining notes are on the crystal's structure and ground state.", "The gap in r²SCAN+rVV10 is typically 20 to 30% too narrow, by our tests."], "caution": "Some of these results are doubtful; see the notes after them.", "values": {"sites": {"Ca": {"Vzz_1e21_V_per_m2": 3.58, "asymmetry": 0.77, "isotope": "43Ca", "quadrupole_coupling_size_MHz": 3.53, "highest_NQR_line_MHz": 0.709}, "B1": {"Vzz_1e21_V_per_m2": 0.153, "asymmetry": 0.92, "Vzz_axis": "at 88° to the line to its nearest atom, an H", "isotope": "11B", "quadrupole_coupling_size_MHz": 0.15, "highest_NQR_line_MHz": 0.085}, "B2": {"Vzz_1e21_V_per_m2": -0.56, "asymmetry": 0.37, "Vzz_axis": "at 14° to the line to its nearest atom, an H", "isotope": "11B", "quadrupole_coupling_size_MHz": 0.549, "highest_NQR_line_MHz": 0.281}, "N1": {"Vzz_1e21_V_per_m2": -7.11, "asymmetry": 0.33, "isotope": "14N", "quadrupole_coupling_size_MHz": 3.51, "highest_NQR_line_MHz": 2.92}, "N2": {"Vzz_1e21_V_per_m2": -6.87, "asymmetry": 0.05, "isotope": "14N", "quadrupole_coupling_size_MHz": 3.4, "highest_NQR_line_MHz": 2.59}, "N3": {"Vzz_1e21_V_per_m2": -7.33, "asymmetry": 0.32, "isotope": "14N", "quadrupole_coupling_size_MHz": 3.62, "highest_NQR_line_MHz": 3.0}, "H1": {"Vzz_1e21_V_per_m2": 1.67, "asymmetry": 0.23, "isotope": "2H", "quadrupole_coupling_size_MHz": 0.116, "highest_NQR_line_MHz": 0.093}, "H2": {"Vzz_1e21_V_per_m2": 3.69, "asymmetry": 0.1, "isotope": "2H", "quadrupole_coupling_size_MHz": 0.255, "highest_NQR_line_MHz": 0.197}, "H3": {"Vzz_1e21_V_per_m2": 3.64, "asymmetry": 0.12, "isotope": "2H", "quadrupole_coupling_size_MHz": 0.251, "highest_NQR_line_MHz": 0.196}, "H4": {"Vzz_1e21_V_per_m2": 1.62, "asymmetry": 0.11, "isotope": "2H", "quadrupole_coupling_size_MHz": 0.112, "highest_NQR_line_MHz": 0.087}, "H5": {"Vzz_1e21_V_per_m2": 1.47, "asymmetry": 0.23, "isotope": "2H", "quadrupole_coupling_size_MHz": 0.102, "highest_NQR_line_MHz": 0.082}, "H6": {"Vzz_1e21_V_per_m2": 3.47, "asymmetry": 0.11, "isotope": "2H", "quadrupole_coupling_size_MHz": 0.24, "highest_NQR_line_MHz": 0.186}, "H7": {"Vzz_1e21_V_per_m2": 1.52, "asymmetry": 0.19, "isotope": "2H", "quadrupole_coupling_size_MHz": 0.105, "highest_NQR_line_MHz": 0.083}, "H8": {"Vzz_1e21_V_per_m2": 3.56, "asymmetry": 0.1, "isotope": "2H", "quadrupole_coupling_size_MHz": 0.246, "highest_NQR_line_MHz": 0.19}, "H9": {"Vzz_1e21_V_per_m2": 1.8, "asymmetry": 0.06, "isotope": "2H", "quadrupole_coupling_size_MHz": 0.125, "highest_NQR_line_MHz": 0.095}, "H10": {"Vzz_1e21_V_per_m2": 3.52, "asymmetry": 0.1, "isotope": "2H", "quadrupole_coupling_size_MHz": 0.243, "highest_NQR_line_MHz": 0.188}, "H11": {"Vzz_1e21_V_per_m2": 3.74, "asymmetry": 0.11, "isotope": "2H", "quadrupole_coupling_size_MHz": 0.259, "highest_NQR_line_MHz": 0.201}, "H12": {"Vzz_1e21_V_per_m2": 1.62, "asymmetry": 0.17, "isotope": "2H", "quadrupole_coupling_size_MHz": 0.112, "highest_NQR_line_MHz": 0.089}, "H13": {"Vzz_1e21_V_per_m2": 3.64, "asymmetry": 0.11, "isotope": "2H", "quadrupole_coupling_size_MHz": 0.252, "highest_NQR_line_MHz": 0.196}}}, "structure": {"cell": {"a": 10.09, "b": 7.017, "c": 9.876, "beta": 117.35}, "sites": [["Ca", "4e", 0.2076, 0.2217, 0.4002], ["B", "4e", 0.1057, 0.5871, 0.735], ["B", "4e", 0.3483, 0.0973, 0.7325], ["N", "4e", 0.0377, 0.7426, 0.6148], ["N", "4e", 0.2823, 0.5412, 0.5155], ["N", "4e", 0.4209, 0.1115, 0.6244], ["H", "4e", 0.0465, 0.0664, 0.1797], ["H", "4e", 0.0309, 0.7037, 0.5128], ["H", "4e", 0.0971, 0.6341, 0.1439], ["H", "4e", 0.0831, 0.6141, 0.8467], ["H", "4e", 0.2147, 0.152, 0.6669], ["H", "4e", 0.2664, 0.5622, 0.6091], ["H", "4e", 0.2433, 0.5626, 0.7893], ["H", "4e", 0.2312, 0.6523, 0.444], ["H", "4e", 0.3476, 0.5662, 0.2743], ["H", "4e", 0.3934, 0.5601, 0.5511], ["H", "4e", 0.4702, 0.5123, 0.1195], ["H", "4e", 0.4112, 0.2012, 0.846], ["H", "4e", 0.4981, 0.7125, 0.8432]], "relaxed_in": "r²SCAN+rVV10", "starting_structure": "a measured one from the Crystallography Open Database"}, "ground_state": {"method": "r²SCAN+rVV10", "program": "dft", "energy_above_hull_meV_per_atom": 22, "magnetic_order": "none"}, "notes_on_the_results": {"notes": ["By Löwdin's projections, B1's p orbital along the axis of Vzz holds 0.82 electrons, and the two across it 0.87 each on average; B2's p orbital along the axis of Vzz holds 0.94 electrons, and the two across it 0.80 each on average. These counts move charge from anions to cations, so they compare only between sites with like neighbours, and to about 0.03 electron. In our tests an imbalance of under 0.2 electron followed the gradient poorly.", "Where the asymmetry is near 1, Vzz's sign and axis say little.", "The remaining notes are on the crystal's structure and ground state.", "Its volume ends 9% smaller than in the measured structure from which it began. The calculation leaves out thermal and zero-point expansion."]}, "run_times": {"this_property": ["r²SCAN+rVV10 single point with electric field gradients (76 atoms, 72 k-points): 17 s on 16 vCPUs (AMD EPYC).", "r²SCAN+rVV10 single point (76 atoms, 72 k-points): 31 s on 16 vCPUs (AMD EPYC).", "Together these used 13 vCPU-minutes."]}}